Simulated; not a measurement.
{"formula": "BaNiNpO6", "space_group": "C2", "property": "relaxed structure and formation energy", "method": {"name": "r²SCAN+U (U = 2.4 eV on Ni)", "program": "dft", "known_error": "On oxides and halides with a U in our tests, it missed measured formation enthalpies by 0.03 eV per atom and volumes by 1% on average."}, "notes": ["A learned potential took the relaxation's first steps, and DFT finished it. No distortion of lower symmetry was looked for, except any that an order of spins or orbitals brings, so the crystal may be unstable against one.", "The values with spin–orbit coupling rest on a further run, with no atom moved and the spins started along c. All the others leave it out. With Pa to Cm we haven't tested the coupling's effect on the formation energy against measurement, and it can differ much between functionals and between programs.", "The hull is built from a list of measured and predicted phases of these elements, in the same method. Most of those were relaxed by a learned potential and then loosely by DFT, which in a few left the potential's cell as it was.", "The energies of the metals with a U, and of O₂, F₂ and Cl₂, each have a shift that is fitted to measured formation enthalpies.", "A label such as O1 counts that element's sites, in the structure's order.", "The formation energy is relative to bcc Ba, Ni's fitted energy, α-Np and O₂'s fitted energy.", "Our list of phases has no other structure of this formula, so none was compared.", "Neptunium has no stable isotope, so this crystal is radioactive.", "Its gap is called direct or indirect in the zone of the magnetic cell, which is twice as large as the crystal's primitive cell and folds its bands.", "In our tests on oxides, the gap in r²SCAN with a U missed measured ones by 0.5 eV on average, and was about as often too wide as too narrow.", "With spin–orbit coupling a gap in r²SCAN+U is usually too narrow, so it needn't be nearer the real one than the gap without.", "r²SCAN+U can choose the wrong magnetic order, or give one to a crystal that really has none."], "caution": "Some of these results are doubtful; see the notes after them.", "values": {"formation_energy_eV_per_atom": -2.4, "energy_above_hull_meV_per_atom": 134, "band_gap_eV": 1.08, "gap_is_direct": false, "least_direct_gap_eV": 1.12, "density_g_per_cm3": 6.26, "volume_Å3_per_atom": 15.59, "magnetic_order": "antiferromagnetic", "kind_of_order_is_decided_in_this_method": true, "net_moment_μB_per_formula_unit": 0.0, "formation_energy_with_spin_orbit_eV_per_atom": -2.447, "band_gap_with_spin_orbit_eV": 0.84, "dimensions_of_bonding": 3, "is_polar": true, "nearest_neighbours_Å": {"Ni–O": 1.89, "Np–O": 1.95, "Ba–O": 2.65}, "neighbours": {"Ba": "6 O (2 at 2.65, 2 at 2.69 and 2 at 2.72 Å) [BaO₆ octahedron, angles 78 to 108°; 2 more O at 3.55 Å]", "Ni": "6 O (2 at 1.89, 2 at 1.90 and 2 at 2.16 Å) [NiO₆ octahedron, uneven bonds, angles 80 to 97°]", "Np": "6 O (2 at 1.95, 2 at 2.02 and 2 at 2.07 Å) [NpO₆ octahedron, angles 78 to 101°]", "O1": "1 Ni at 1.90 Å, 1 Np at 2.02 Å and 1 Ba at 2.69 Å", "O2": "1 Np at 1.95 Å, 1 Ni at 2.16 Å and 1 Ba at 2.72 Å", "O3": "1 Ni at 1.89 Å, 1 Np at 2.07 Å and 1 Ba at 2.65 Å"}, "shortest_distances_of_other_pairs_Å": {"Ni–Np": 2.99}, "lowest_mixture_of_other_formulas": [{"formula": "BaNpO4", "space_group": "Pbcm", "share_of_atoms": 0.667, "formation_energy_eV_per_atom": -3.384, "structure_is_from": "the Materials Project"}, {"formula": "Ni7O8", "space_group": "Fm-3m", "share_of_atoms": 0.238, "formation_energy_eV_per_atom": -1.166, "structure_is_from": "our own calculations"}, {"formula": "O2", "share_of_atoms": 0.095}], "energy_above_that_mixture_meV_per_atom": 134}, "structure": {"cell": {"a": 5.401, "b": 8.893, "c": 5.847, "beta": 92.12}, "sites": [["Ba", "2a", 0, 0, 0], ["Ni", "2b", 0, 0.6817, 0.5], ["Np", "2b", 0, 0.346, 0.5], ["O", "4c", 0.1222, 0.5229, 0.6893], ["O", "4c", 0.1778, 0.206, 0.7046], ["O", "4c", 0.1782, 0.8246, 0.6785]], "relaxed_in": "r²SCAN+U (U = 2.4 eV on Ni)", "before_relaxation": {"source": "a calculated one from the Alexandria database", "space_group": "C2", "cell": {"a": 5.467, "b": 9.022, "c": 5.874, "beta": 92.01}, "sites": [["Ba", "2a", 0, 0, 0], ["Ni", "2b", 0, 0.68, 0.5], ["Np", "2b", 0, 0.3447, 0.5], ["O", "4c", 0.1188, 0.5201, 0.6917], ["O", "4c", 0.1761, 0.2054, 0.7055], ["O", "4c", 0.1806, 0.8227, 0.6791]]}}, "notes_on_the_results": {"notes": ["Through its 6 O, Ba shares corners with 6 Ni and 6 Np. Through its 6 O, Ni shares edges with 3 Np, and corners with 6 Ba. Through its 6 O, Np shares edges with 3 Ni, and corners with 6 Ba.", "Occupations of the d shells' natural orbitals, out of 1 for each spin, with U = 2.4 eV on Ni: Ni, majority 1.00 × 2, 0.99 × 2, 0.61 and minority 1.00, 0.99 × 2, 0.37, 0.23.", "The electrons with a U may settle in several states, and this is the lowest that a search found in this cell."]}, "run_times": {"relaxation_and_ground_state": ["The learned potential PET-OMat, first guess at the structure, which DFT may not use (9 atoms): 7 s on 4 vCPUs (AMD EPYC).", "r²SCAN+U single point, 15 runs: from 21 s (9 atoms, 96 k-points, light settings) to 39 s (9 atoms, 60 k-points, spin-polarised) on 4 vCPUs (AMD EPYC), summing to 7.8 min.", "r²SCAN+U single point, 7 runs (spin-polarised): from 15 s (18 atoms, 48 k-points, light settings) to 68 s (18 atoms, 162 k-points) on 16 vCPUs (AMD EPYC), summing to 4.0 min.", "r²SCAN+U search for the lowest filling of the orbitals, 3 runs (spin-polarised, light settings): from 16 s (18 atoms, 12 k-points) to 28 s (9 atoms, 3×3×3 k-mesh) on 4 vCPUs (AMD EPYC), summing to 70 s.", "r²SCAN+U relaxation (9 atoms, 128 k-points, spin-polarised, 7 steps): 85 s on 16 vCPUs (AMD EPYC).", "r²SCAN+U single point with band energies, 4 runs (18 atoms, spin-polarised): from 22 s (24 k-points, bands at 16 k-points) to 91 s (162 k-points, bands at 132 k-points) on 16 vCPUs (AMD EPYC), summing to 4.5 min.", "r²SCAN+U+SOC single point with band energies, 2 runs (18 atoms, 24 k-points): 77 s (bands at 16 k-points) and 14 min (with a search for the band edges over many further k-points) on 16 vCPUs (AMD EPYC).", "Together these used 7.2 vCPU-hours."]}}